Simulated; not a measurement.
{"formula": "Ni2PtZn4", "space_group": "I4/mmm", "property": "relaxed structure and formation energy", "method": {"name": "r²SCAN", "program": "dft", "known_error": "On alloys and other crystals with few anions or none in our tests, it missed measured formation enthalpies by 0.05 eV per atom and volumes by 1.5% on average. Its competing phases and elements may have used any of our builds. Put on one zero, their energies agreed within 0.13 meV per atom in nine of ten, but about one magnetic run in fifty ended in another state."}, "notes": ["A learned potential took the relaxation's first steps, and DFT finished it. No distortion of lower symmetry was looked for, except any that an order of spins or orbitals brings, so the crystal may be unstable against one.", "The values with spin–orbit coupling rest on a further run, with no atom moved. All the others leave it out.", "The hull is built from a list of measured and predicted phases of these elements, in the same method. Most of those were relaxed by a learned potential and then loosely by DFT, which in a few left the potential's cell as it was.", "In our tests the cohesive energies of 22 transition metals missed by 0.4 eV per atom on average, and a compound carries its elements' errors in proportion.", "The states at the Fermi level are averaged over about 0.1 eV.", "The formation energy is relative to ferromagnetic fcc Ni, fcc Pt and hcp Zn.", "Our list of phases has no other structure of this formula, so none was compared."], "structure": {"cell": {"a": 5.534, "c": 6.373}, "sites": [["Ni", "4c", 0, 0.5, 0], ["Pt", "2a", 0, 0, 0], ["Zn", "8f", 0.25, 0.25, 0.25]], "relaxed_in": "r²SCAN", "before_relaxation": {"source": "a calculated one from the Alexandria database", "space_group": "I4/mmm", "cell": {"a": 5.608, "c": 6.484}, "sites": [["Ni", "4c", 0, 0.5, 0], ["Pt", "2a", 0, 0, 0], ["Zn", "8f", 0.25, 0.25, 0.25]]}}, "values": {"formation_energy_eV_per_atom": -0.292, "energy_above_hull_meV_per_atom": 73, "cohesive_energy_eV_per_atom": 3.27, "band_gap_eV": 0.0, "states_at_fermi_level_per_eV_per_atom": 0.28, "unenhanced_sommerfeld_coefficient_mJ_per_K2_per_mol_of_atoms": 0.67, "density_g_per_cm3": 9.77, "volume_Å3_per_atom": 13.94, "magnetic_order": "none", "formation_energy_with_spin_orbit_eV_per_atom": -0.287, "band_gap_with_spin_orbit_eV": 0.0, "states_at_fermi_level_with_spin_orbit_per_eV_per_atom": 0.29, "dimensions_of_bonding": 3, "is_polar": false, "nearest_neighbours_Å": {"Ni–Zn": 2.52, "Pt–Zn": 2.52}, "neighbours": {"Ni": "8 Zn at 2.52 Å and 2 Pt at 2.77 Å", "Pt": "8 Zn at 2.52 Å and 4 Ni at 2.77 Å [cuboctahedron]", "Zn": "4 Ni at 2.52 Å, 2 Pt at 2.52 Å and 4 Zn at 2.77 Å"}, "shortest_distances_of_other_pairs_Å": {"Ni–Ni": 3.19}, "lowest_mixture_of_other_formulas": [{"formula": "NiZn", "space_group": "P4/mmm", "share_of_atoms": 0.571, "formation_energy_eV_per_atom": -0.254, "structure_is_from": "the Materials Project"}, {"formula": "PtZn2", "space_group": "Cmcm", "share_of_atoms": 0.429, "formation_energy_eV_per_atom": -0.512, "structure_is_from": "Alexandria"}], "energy_above_that_mixture_meV_per_atom": 73}, "notes_on_the_results": {"notes": ["No lower state came from starting with parallel or opposed spins.", "Its electrons could fill whole bands, but these overlap the next by at least 0.80 eV."]}, "run_times": {"relaxation_and_ground_state": ["The learned potential PET-OMat, first guess at the structure, which DFT may not use (7 atoms): 8 s on 4 vCPUs (AMD EPYC).", "r²SCAN single point, 10 runs: from 6 s (7 atoms, 7×7×7 k-mesh, light settings) to 20 s (14 atoms, 192 k-points, spin-polarised, light settings) on 4 vCPUs, summing to 1.8 min.", "r²SCAN single point, 2 runs (14 atoms, 192 k-points, spin-polarised, light settings): 9 to 10 s each on 16 vCPUs (AMD EPYC).", "r²SCAN relaxation (7 atoms, 384 k-points, 5 steps): 11 s on 4 vCPUs (AMD EPYC).", "r²SCAN single point with band energies (7 atoms, 432 k-points, bands at 215 k-points): 18 s on 4 vCPUs (Intel Xeon).", "r²SCAN single point with density of states (7 atoms, 6×6×6 k-mesh, 12×12×12 k-mesh for the density of states): 10 s on 4 vCPUs (AMD EPYC).", "r²SCAN+SOC single point with density of states (7 atoms, 6×6×6 k-mesh, 12×12×12 k-mesh for the density of states): 20 s on 16 vCPUs (AMD EPYC).", "Together these used 21 vCPU-minutes."]}}